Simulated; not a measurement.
{"formula": "RbKIn2O2", "space_group": "Cm", "property": "band gap", "method": {"name": "HSE06, without phonons or spin–orbit coupling, but for the values that name the coupling", "program": "dft", "known_error": "In our tests on 31 oxides and halides of Zn, Cd, Ga, In, Ge, Sn or Sb, HSE06's gap was nearly always narrower than the measured one, by 0.55 eV on average."}, "notes": ["HSE06's band edges were sought on its k-mesh, at points where the ground state's bands lie at or near their edges, and where its own levels pointed to a narrower gap. So a place that symmetry doesn't fix is usually taken from those bands, and is only rough.", "Coordinates of k are in the reciprocal axes of the conventional cell."], "structure": {"cell": {"a": 13.467, "b": 3.508, "c": 6.362, "beta": 106}, "sites": [["Rb", "2a", 0, 0, 0], ["K", "2a", 0.2371, 0, 0.6796], ["In", "2a", 0.4642, 0, 0.4867], ["In", "2a", 0.7648, 0, 0.1918], ["O", "2a", 0.365, 0, 0.1467], ["O", "2a", 0.8625, 0, 0.5353]], "relaxed_in": "r²SCAN", "starting_structure": "a calculated one from the Open Quantum Materials Database"}, "values": {"band_gap_eV": 1.04, "gap_type": "indirect", "valence_top_at": "near k = (0, 0.45, 0)", "conduction_bottom_at": "near k = (0.77, 0, 0.37)", "least_direct_gap_eV": 1.68, "least_direct_gap_at": "near k = (0, 0.47, 0)", "band_gap_with_spin_orbit_eV": 1.03}, "ground_state": {"method": "r²SCAN", "program": "dft", "energy_above_hull_meV_per_atom": 45, "band_gap_eV": 0.83, "magnetic_order": "none"}, "notes_on_the_results": {"notes": ["The gap with spin–orbit coupling is HSE06's, less the 0.01 eV that the coupling takes from the gap in r²SCAN on this structure."]}, "run_times": {"this_property": ["HSE06 single point with band energies (6 atoms, 120 k-points, bands at 4 k-points): 22 s on 16 vCPUs (Intel Xeon).", "r²SCAN+SOC single point with band energies (6 atoms, 120 k-points, with a search for the band edges over many further k-points): 12 s on 16 vCPUs (AMD EPYC).", "Together these used 9.1 vCPU-minutes.", "Of these, the runs added for a study of the band edges with spin–orbit coupling (methods run: r²SCAN+SOC) used 3.2 vCPU-minutes.", "A calculation may also rest on runs that weren't added for it."]}}